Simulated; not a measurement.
{"formula": "MgV4S8", "space_group": "R-3m", "property": "Bader charges", "method": {"name": "r²SCAN, with Bader's analysis of the density", "program": "our DFT code", "known_error": "In our tests on over 100 crystals, our DFT code's and VASP's mean charges of an element differed by 0.01 e in the median, and by about 0.3 e at most, in perchlorates, where our DFT code's match a calculation with all the electrons."}, "notes": ["Sites are numbered by element in the order of the structure's list, and are given only where an element's atoms differ by 0.05 e or more.", "A Bader charge is not an oxidation state: in a salt it's usually smaller, and in an alloy it also counts how the atoms share the space.", "Our own script averages the atoms' charges, and gives any maximum of the density on a bond between two like atoms of a non-metal or metalloid to those atoms.", "Electrons between the atoms, as in an electride, count as an atom's unless the density has a maximum there.", "The remaining notes are on the crystal's structure and ground state.", "Without a U, r²SCAN can turn an insulating sulfide or selenide with moments into a metal, as r²SCAN did GaV₄S₈ in our tests, though most such metals had no gap in HSE06 either.", "r²SCAN can give a metal moments that are too large, or that the real one lacks, and can choose the wrong order."], "caution": "The crystal's structure or ground state is in some doubt; see the notes after the results.", "structure": {"cell": {"a": 6.667, "c": 18.722}, "sites": [["Mg", "3a", 0, 0, 0], ["V", "3b", 0, 0, 0.5], ["V", "9d", 0.5, 0, 0.5], ["S", "6c", 0, 0, 0.241], ["S", "18h", 0.1667, 0.8333, 0.5766]], "relaxed_in": "r²SCAN", "starting_structure": "a calculated one from the Materials Project"}, "values": {"mean_charges_e": {"Mg": 1.71, "V": 1.57, "S": -1.0}, "charges_of_unlike_sites_e": {"S1": -0.85, "S2": -1.04}, "mean_basin_volumes_Å3": {"Mg": 5.7, "V": 9.0, "S": 24.8}}, "ground_state": {"method": "r²SCAN", "program": "our DFT code", "energy_above_hull_meV_per_atom": 57, "magnetic_order": "antiferromagnetic", "kind_of_order_is_decided_in_this_method": false}, "notes_on_the_results": {"notes": ["The remaining notes are on the crystal's structure and ground state.", "Another structure of this formula, one from the Materials Project in space group F-43m, lies 45 meV per atom below the crystal.", "The magnetic order is undecided, since the lowest states are too close to rank with confidence.", "Against the structure on which the magnetic orders were first compared, the lowest one's relaxation strains the crystal by up to 1.7%.", "The V ions lie on a symmetry axis and, by a rough count from the net moment, may have their d level partly filled, and no run started from a Jahn–Teller distortion that alternates from ion to ion. So r²SCAN could have missed a gap that needs such a distortion, or an order of the orbitals or charges."]}, "run_times": {"this_property": ["Our DFT code, r²SCAN single point with Bader charges (26 atoms, 256 k-points, spin-polarised): 52 s on 16 vCPUs (Intel Xeon)."]}}